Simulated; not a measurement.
{"formula": "Pd5PtSn4", "space_group": "Immm", "property": "relaxed structure and formation energy", "method": {"name": "r²SCAN", "program": "our DFT code", "known_error": "On alloys and other crystals with few anions or none in our tests, it missed measured formation enthalpies by 0.05 eV per atom and volumes by 1.5% on average. Its competing phases and elements may have used any of our builds. Put on one zero, their energies agreed within 0.13 meV per atom in nine of ten, but about one magnetic run in fifty ended in another state."}, "notes": ["A learned potential took the relaxation's first steps, and DFT finished it. No distortion of lower symmetry was looked for, except any that an order of spins or orbitals brings, so the crystal may be unstable against one.", "The values with spin–orbit coupling rest on a further run, with no atom moved. All the others leave it out. In our tests on six compounds, our DFT code and VASP differed by 0.01 eV per atom on average in the coupling's effect on the formation energy.", "The hull is built from a list of measured and predicted phases of these elements, in the same method. Most of those were relaxed by a learned potential and then loosely by DFT, which in a few left the potential's cell as it was.", "In our tests the cohesive energies of 22 transition metals missed by 0.4 eV per atom on average, and a compound carries its elements' errors in proportion.", "The states at the Fermi level are averaged over about 0.1 eV.", "A label such as Pd1 counts that element's sites, in the structure's order.", "The formation energy is relative to fcc Pd (ferromagnetic in r²SCAN, unlike the real metal; the moments lower that metal by about 10 meV per Pd atom), fcc Pt and grey Sn.", "Our list of phases has no other structure of this formula, so none was compared.", "r²SCAN puts grey tin, the reference for Sn, about 0.1 eV per atom too far below white tin, the metal (against the real difference in Mehl et al., arXiv:2010.07168). So a metal's formation energy can be about 0.1 eV too high for each Sn atom, as our fit to measured intermetallics also finds, with a wide scatter. That changes its energy above the hull only where elemental Sn is a competing phase."], "values": {"formation_energy_eV_per_atom": -0.448, "energy_above_hull_meV_per_atom": 93, "cohesive_energy_eV_per_atom": 4.37, "band_gap_eV": 0.0, "states_at_fermi_level_per_eV_per_atom": 0.27, "unenhanced_sommerfeld_coefficient_mJ_per_K2_per_mol_of_atoms": 0.64, "density_g_per_cm3": 10.81, "volume_Å3_per_atom": 18.46, "magnetic_order": "none", "formation_energy_with_spin_orbit_eV_per_atom": -0.435, "band_gap_with_spin_orbit_eV": 0.0, "states_at_fermi_level_with_spin_orbit_per_eV_per_atom": 0.28, "dimensions_of_bonding": 3, "is_polar": false, "nearest_neighbours_Å": {"Pd–Sn": 2.59, "Pt–Sn": 2.63}, "neighbours": {"Pd1": "4 Sn (2 at 2.59 and 2 at 2.69 Å) and 8 Pd at 3.14 Å [distorted cuboctahedron]", "Pd2": "5 Sn (2 at 2.75 and 3 at 2.79 Å), 4 Pd (2 at 2.92 and 2 at 3.14 Å) and 1 Pt at 3.12 Å", "Pt": "6 Sn (4 at 2.63 and 2 at 2.72 Å) and 4 Pd at 3.12 Å", "Sn1": "5 Pd (1 at 2.59 and 4 at 2.75 Å) and 2 Pt at 2.63 Å", "Sn2": "7 Pd (1 at 2.69 and 6 at 2.79 Å) and 1 Pt at 2.72 Å"}, "shortest_distances_of_other_pairs_Å": {"Sn–Sn": 3.5, "Pt–Pt": 3.93}, "lowest_mixture_of_other_formulas": [{"formula": "Pd5Sn3", "space_group": "C2/c", "share_of_atoms": 0.8, "formation_energy_eV_per_atom": -0.523, "structure_is_by_analogy": true}, {"formula": "PtSn", "space_group": "P6_3/mmc", "share_of_atoms": 0.2, "formation_energy_eV_per_atom": -0.607, "structure_is_from": "the Materials Project"}], "energy_above_that_mixture_meV_per_atom": 93}, "structure": {"cell": {"a": 3.932, "b": 8.675, "c": 10.823}, "sites": [["Pd", "2a", 0, 0, 0], ["Pd", "8l", 0, 0.3001, 0.341], ["Pt", "2c", 0.5, 0.5, 0], ["Sn", "4g", 0, 0.298, 0], ["Sn", "4i", 0, 0, 0.2485]], "relaxed_in": "r²SCAN", "before_relaxation": {"source": "a calculated one from the Alexandria database", "space_group": "Immm", "cell": {"a": 3.964, "b": 8.762, "c": 10.878}, "sites": [["Pd", "2a", 0, 0, 0], ["Pd", "8l", 0, 0.3025, 0.3408], ["Pt", "2c", 0.5, 0.5, 0], ["Sn", "4g", 0, 0.2978, 0], ["Sn", "4i", 0, 0, 0.2497]]}}, "notes_on_the_results": {"notes": ["No lower state came from starting with parallel spins.", "Its electrons could fill whole bands, but these overlap the next by at least 1.90 eV."]}, "run_times": {"relaxation_and_ground_state": ["The learned potential PET-MAD, first guess at the structure, which DFT may not use (10 atoms): 9 s on 4 vCPUs (Intel Xeon).", "Our DFT code, r²SCAN single point, 4 runs (10 atoms): from 8 s (160 k-points, light settings) to 31 s (160 k-points, spin-polarised, light settings) on 4 vCPUs, summing to 76 s.", "Our DFT code, r²SCAN single point (10 atoms, 640 k-points): 20 s on 16 vCPUs (Intel Xeon).", "Our DFT code, r²SCAN relaxation, 2 runs (10 atoms): 8 s (288 k-points, 6 steps) and 12 s (640 k-points, 4 steps) on 16 vCPUs (AMD EPYC).", "Our DFT code, r²SCAN single point with band energies (10 atoms, 288 k-points, bands at 193 k-points): 11 s on 16 vCPUs (AMD EPYC).", "Our DFT code, r²SCAN single point with density of states (10 atoms, 135 k-points, 1,080-point k-mesh for the density of states): 14 s on 16 vCPUs (Intel Xeon).", "Our DFT code, r²SCAN+SOC single point with density of states (10 atoms, 135 k-points, 1,080-point k-mesh for the density of states): 41 s on 16 vCPUs (Intel Xeon).", "Together these used 34 vCPU-minutes."]}}